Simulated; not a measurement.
{"formula": "Hf12In3Bi", "space_group": "P4/mmm", "property": "Bader charges", "method": {"name": "r²SCAN, with Bader's analysis of the density", "program": "our DFT code", "known_error": "In our tests on over 100 crystals, our DFT code's and VASP's mean charges of an element differed by 0.01 e in the median, and by about 0.3 e at most, in perchlorates, where our DFT code's match a calculation with all the electrons."}, "notes": ["Sites are numbered by element in the order of the structure's list, and are given only where an element's atoms differ by 0.05 e or more.", "A Bader charge is not an oxidation state: in a salt it's usually smaller, and in an alloy it also counts how the atoms share the space.", "Our own script averages the atoms' charges, and gives any maximum of the density on a bond between two like atoms of a non-metal or metalloid to those atoms.", "Electrons between the atoms, as in an electride, count as an atom's unless the density has a maximum there.", "The values leave out spin–orbit coupling."], "values": {"mean_charges_e": {"Hf": 0.44, "In": -1.29, "Bi": -1.42}, "charges_of_unlike_sites_e": {"Hf1": 0.43, "Hf2": 0.48, "Hf3": 0.44, "Hf4": 0.42, "Hf5": 0.45}, "mean_basin_volumes_Å3": {"Hf": 19.9, "In": 26.1, "Bi": 30.1}}, "structure": {"cell": {"a": 4.413, "c": 17.835}, "sites": [["Hf", "1a", 0, 0, 0], ["Hf", "1b", 0, 0, 0.5], ["Hf", "2g", 0, 0, 0.2463], ["Hf", "4i", 0, 0.5, 0.1236], ["Hf", "4i", 0, 0.5, 0.3702], ["In", "1c", 0.5, 0.5, 0], ["In", "2h", 0.5, 0.5, 0.2485], ["Bi", "1d", 0.5, 0.5, 0.5]], "relaxed_in": "r²SCAN", "starting_structure": "a calculated one from the Alexandria database"}, "ground_state": {"method": "r²SCAN", "program": "our DFT code", "energy_above_hull_meV_per_atom": 30, "magnetic_order": "none"}, "run_times": {"this_property": ["Our DFT code, r²SCAN single point with Bader charges (16 atoms, 676 k-points): 69 s on 16 vCPUs (Intel Xeon)."]}}